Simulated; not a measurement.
{"formula": "NaFe3Al6Si6O21(BO3)3F", "space_group": "R3m", "property": "barrier to an ion's migration", "of": {"ion": "F", "charge": -1, "mechanism": "vacancy", "path": "the easiest"}, "method": {"name": "HSE06 in a supercell, on paths from nudged elastic bands in the learned potential PET-OMat", "program": "The DFT code, with UPET 0.3.1 and ASE 3.30 for the paths", "known_error": "In our tests on 21 barriers of charged defects in insulators, nearly all of them vacancies, HSE06 missed the measured one by 0.16 eV on average and was too low in 17, where r²SCAN missed by 0.13 eV; the highest of those barriers is about 2.7 eV; none of those tests was on a magnet."}, "notes": ["The barrier is the least energy, above the lowest form of one isolated vacancy, at which the hops that were found join into an endless path. The energy to make the vacancy, its binding to other defects, and zero-point motion are left out.", "The potential's own figures and the size corrections come from structures that the learned potential PET-OMat relaxed and DFT didn't. The potential was trained on PBE, and has no notion of charge.", "Each energy has its own size correction, for the strain between the defect and its periodic copies, which the potential finds in a cell of 300 atoms.", "HSE06 samples the supercell's whole zone with one special k-point.", "The search follows a limited number of forms and hops, and can miss a lower path.", "Fixed settings of the search for hops, unless a run says otherwise: BFGS relaxes the defect's forms to 0.015 eV/Å or for 150 steps, whichever comes first. Each hop is first relaxed halfway along, in up to 5 of the roomiest ways past the atoms in between. Only hops that may bear on a barrier, and a few more, get a band, by one of those ways. Another way gets one only if its middle lies below that band's top, so a lower way can be missed. A band starts with 5 to 9 images between its ends, and has springs of 1 eV/Å² and the improved tangent. FIRE moves it to 0.3 eV/Å or for 25 steps, and then, with its top image climbing and looser limits for the others, to 0.04 eV/Å or for 80 steps. A band that passes a resting place is split there. A top image that hasn't settled is then moved on its own, by BFGS. A hop is given up if its ends relax to other places, if over 0.12 eV/Å is left on its top image, or if an atom jumps over 2.2 Å between images. In a larger cell BFGS relaxes each form and saddle to 0.01 eV/Å or for 110 steps, with a saddle kept from moving along its unstable mode, or along its band if none is found. It counts as lost there if its fastest atom's distance to one of its 4 nearest neighbours changes by over 0.3 Å. Any band still running 120 minutes into the search is stopped, and so is any relaxation at 180 minutes.", "Fixed settings of the denser bands in PET-OMat: up to 12 hops that still have no saddle, and may decide the easiest path or the barrier that was asked for, get such bands from two starts, and keep the lower. Those have 7 to 35 images between their ends, whatever number the run has set, and springs of 5 eV/Å². FIRE moves them whole for up to 250 steps, and only then do their top images climb, by BFGS. They are given up 220 minutes into the search, and in this potential the search's other two limits on time are 180 minutes longer than usual.", "Fixed settings of DFT's correction of a hop: it takes up to 10 quasi-Newton steps, which start from the potential's force constants and move no atom over 0.2 Å. They end once the next is predicted to change the energy by under 0.02 eV, or 0.06 after the last that is allowed, and that change is added. A saddle whose first forces reach 0.15 eV/Å (rms) is also tested by a step off it, if any step is left. HSE06 takes its own such steps after the semilocal functional's, from that one's geometry and force constants wherever it has settled the cell.", "The remaining notes are on the crystal's structure and ground state.", "In our tests on oxides, the gap in r²SCAN with a U missed measured ones by 0.5 eV on average, and was about as often too wide as too narrow.", "r²SCAN+U can choose the wrong magnetic order, or give one to a crystal that really has none."], "caution": "Some of these results are doubtful; see the notes after them.", "values": {"barrier_eV": 5.39, "path_crosses_the_crystal": "along c", "hops_calculated_in_DFT": [{"between": "two F sites", "length_Å": 7.2, "direction": "along c", "saddle_above_the_lowest_form_eV": 5.39}], "neighbours_of_the_moving_ion": {"at_the_limiting_saddle": "3 O at 2.05 Å and 3 Fe at 2.06 Å", "nearest_other_atom_there": "Na at 2.26 Å", "nearest_O_there_had_they_not_moved": "1.68 Å", "nearest_O_when_it_is_on_its_lattice_site": "9 at 2.67 to 3.04 Å"}, "size_correction_in_the_barrier_eV": -0.01, "by_the_learned_potential_alone": {"barrier_eV": 5.66, "energies_along_the_limiting_hop_without_size_correction_eV": [0.0, 0.04, 0.33, 0.79, 1.37, 1.98, 2.49, 2.97, 3.42, 3.79, 4.0, 4.06, 4.07, 4.12, 4.09, 3.79, 3.56, 3.51, 3.57, 3.71, 3.89, 4.08, 4.32, 4.59, 4.84, 5.01, 5.22, 5.51, 5.66, 5.27, 4.19, 2.8, 1.57, 0.73, 0.25, 0.04, 0.0], "limiting_hop_bows_by_Å": 2.0}}, "structure": {"cell": {"a": 15.879, "c": 7.199}, "sites": [["Na", "3a", 0, 0, 0.0031], ["Fe", "9b", 0.0687, 0.9313, 0.604], ["Al", "18c", 0.0338, 0.4076, 0.2804], ["Si", "18c", 0.0007, 0.1919, 0.2194], ["B", "9b", 0.2226, 0.7774, 0.4327], ["O", "9b", 0.0907, 0.9093, 0.1373], ["O", "9b", 0.1335, 0.8665, 0.6949], ["O", "9b", 0.2393, 0.7607, 0.8092], ["O", "9b", 0.2726, 0.7274, 0.403], ["O", "18c", 0.0047, 0.1939, 0.4434], ["O", "18c", 0.0465, 0.3808, 0.8091], ["O", "18c", 0.1235, 0.3967, 0.4448], ["F", "3a", 0, 0, 0.4463]], "relaxed_in": "r²SCAN+U (U = 2.5 eV on Fe)", "starting_structure": "a calculated one from the Materials Project"}, "ground_state": {"method": "r²SCAN+U", "program": "dft", "energy_above_hull_meV_per_atom": 14, "magnetic_order": "ferrimagnetic", "kind_of_order_is_decided_in_this_method": false}, "notes_on_the_results": {"notes": ["The supercell has 100 atoms and repeats every 10.3 Å, with the crystal's lattice held. The vacancy is made by removing F⁻, against a uniform background charge, so no polaron goes with it. The lattice is r²SCAN+U's, and HSE06's own could give another barrier. The potential has no notion of charge, so its own energies may be those of another charge.", "The search tries no hop longer than 7.8 Å, and the 5.39 eV hop is nearly that long, so it may have missed a lower path.", "In the potential, and before any correction for the cell's size, the limiting hop has a resting place on the way, 2.16 eV below the saddle.", "For comparison, r²SCAN+U by the DFT code puts the limiting saddle 5.59 eV above the same form of the vacancy, with the same correction for the cell's size, where HSE06 has 5.39.", "The supercell's net moment is 10.0 μB with the vacancy at rest, and 10.0 at the saddle. Each was started from one pattern of spins, and other states of the spins or orbitals, which weren't searched, could shift the barrier.", "On the vacancy as r²SCAN+U had relaxed it, HSE06 found forces of 0.14 eV/Å (rms), and took 1 step, which moved atoms by up to 0.02 Å. On the saddle as r²SCAN+U had relaxed it, HSE06 found forces of 0.13 eV/Å (rms), and took 1 step, which moved atoms by up to 0.04 Å.", "The potential's own barrier is rough, as any over 3 eV is, since a potential learns few cells that are so squeezed. To the potential this lattice is squeezed, with a mean pressure of 4.0 GPa, which can shift its own values. PET-OMat learned the oxides and fluorides of Fe with a Hubbard U. PET-OMat takes no spins as input, and learned mostly from parallel ones.", "In the supercell the potential has 5.66 eV for the saddle that limits its own easiest path, and on the same structures, with no atom moved, a second potential, MACE-MPA-0, has 5.62 eV.", "The remaining notes are on the crystal's structure and ground state.", "The magnetic order is undecided, since the lowest states are too close to rank with confidence.", "A non-collinear magnetic order, of which none was calculated, is likely to be lower."]}, "run_times": {"this_property": ["PBEsol+U single point (50 atoms, 6 k-points, spin-polarised): 33 s on 4 vCPUs (Intel Xeon).", "HSE06 single point, 6 runs (spin-polarised): from 45 s (50 atoms, 4 k-points) to 1.8 min (99 atoms, 1 k-point, charged cell) on 16 vCPUs (AMD EPYC), summing to 7.7 min.", "r²SCAN+U single point (50 atoms, 4 k-points, spin-polarised): 33 s on 4 vCPUs (Intel Xeon).", "r²SCAN+U single point, 5 runs (99 atoms, 1 k-point, spin-polarised, charged cell): 14 to 21 s each on 16 vCPUs (AMD EPYC), summing to 81 s.", "The learned potential PET-OMat, relaxations and nudged elastic bands for a vacancy's hops, then single points of the smaller cell in MACE-MPA-0 (99 atoms, at least 1 path, minima and saddles relaxed again with 299 atoms): 75 min on 16 vCPUs (AMD EPYC).", "The learned potential PET-OMat, finite-difference Hessian to precondition DFT's steps, 2 runs (99 atoms): 1.7 to 1.9 min each on 4 vCPUs (AMD EPYC).", "Together these used 23 vCPU-hours."]}}